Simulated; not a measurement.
{"formula": "Ba3(PO4)2", "space_group": "R-3m", "property": "point defect", "of": {"defect": "Y on Ba's site", "site": ["Ba", "3a", 0, 0, 0]}, "method": {"name": "r²SCAN supercell at one k-point, searched from several starting structures in PBEsol, relaxed in VASP, given its energies by single points in our DFT code, corrected for its size, and set against HSE06's band edges", "program": "VASP 6.6.1 for the supercells' structures, with our DFT code for their energies, our DFT code for the band edges and the permittivity, and pydefect 0.10.1 for the correction", "known_error": "Twenty donors' levels were 0.15 eV from measured ones on average, but the seven deeper than 0.1 eV were 0.4 off and the worst 1.4; formation energies were 0.5 eV off for Schottky and Frenkel pairs, nearly all in halides, and a like calculation of neutral oxygen vacancies was 0.8 eV off. All those tests but the oxygen vacancies' had VASP's energies for the supercells, and not our DFT code's. The cells weren't relaxed again in our DFT code, which would usually change the energies only slightly. A capture's relaxation and emission peak are more sensitive to that."}, "notes": ["The remaining notes are on the crystal's structure and ground state.", "The gap in r²SCAN is typically 20 to 30% too narrow, by our tests."], "values": {"host_band_gap_eV": 7.0, "stable_charges": [1, 0, -1, -3], "transition_levels": [{"charges": "+1/0", "above_valence_band_eV": 5.83, "below_conduction_band_eV": 1.17}, {"charges": "0/-1", "above_valence_band_eV": 5.88, "below_conduction_band_eV": 1.12}, {"charges": "-1/-3", "above_valence_band_eV": 5.91, "below_conduction_band_eV": 1.09}], "formation_energy_with_fermi_level_at_valence_band_top_eV": {"+1": -2.47, "0": 3.37, "-1": 9.24, "-2": 15.38, "-3": 21.06}, "formation_energy_with_fermi_level_in_mid_gap_eV": 1.03, "growth_for_these_energies": {"favours_the_defect": "most", "chemical_potentials_from_elements_at_0_K_eV": {"Y": -3.69, "Ba": -2.91}, "in_equilibrium_with": ["solid BaP₃ from the Materials Project", "solid Y₂O₃ from the Materials Project", "solid YPO₄ from the Materials Project"]}, "unpaired_electrons": {"+1": 0, "0": 1, "-1": 0, "-3": 0}, "capture_of_a_carrier": {"charge_before": -3, "captures": "hole", "zero_phonon_line_eV": 5.68, "relaxation_energy_eV": 2.56, "mean_phonon_energy_meV": 34, "huang_rhys_factor": null, "classical_barrier_to_nonradiative_capture_eV": null, "emission_peak_if_radiative_eV": 3.12, "emission_width_at_300_K_eV": 0.91}}, "structure": {"cell": {"a": 5.613, "c": 21.063}, "sites": [["Ba", "3a", 0, 0, 0], ["Ba", "6c", 0, 0, 0.2088], ["P", "6c", 0, 0, 0.4075], ["O", "6c", 0, 0, 0.3345], ["O", "18h", 0.1501, 0.8499, 0.5674]], "relaxed_in": "r²SCAN", "starting_structure": "a measured one from the Crystallography Open Database"}, "ground_state": {"method": "r²SCAN", "program": "our DFT code", "energy_above_hull_meV_per_atom": 0, "magnetic_order": "none"}, "notes_on_the_results": {"notes": ["Charges from +1 to −3 were calculated, in a supercell of 52 atoms whose images lie 9.6 Å apart. There, at one mean-value k-point, away from Γ, VASP relaxed 26 defect structures with PBEsol, and then, with r²SCAN, the best at each charge that the defect held. A relaxation stops, often at its first step in the second functional, once it is predicted to gain under 4 meV more in the first or 8 meV in the second, and that gain is counted. One that runs out of steps may have up to 50 meV left. The size correction (after Kumagai and Oba) uses a static permittivity of 9.8 to 15.7 by axis. Of two sites it is on the one that is lowest at a charge of +1, by 0.14 eV in PBEsol. Its other charges were started only there, and on another site its levels may differ.", "Aligned by the mean electrostatic potential, HSE06's valence-band top lies 0.82 eV below r²SCAN's, and its conduction-band bottom 0.28 eV above r²SCAN's, whose gap is 5.90 eV with the supercell's settings. Unless it is said below, a deep level stays put while those edges move, so its depth changes by that edge's shift.", "The formation energies and levels are from single points in our DFT code with r²SCAN, at the same k-point, on the structures that VASP relaxed: the perfect cell's and the defect's at charges of +1, 0, −1, −2 and −3. The elements' energies are our DFT code's too, as the chemical potentials are. The structures, the spins, the orbitals that decide which states count and the relaxation that follows a capture are VASP's. So are r²SCAN's own gap and band edges above, and the energy by which the perfect crystal traps a carrier, which therefore compares only roughly with the energies here.", "The level (−1/−3) takes more than one electron at once (negative U), and there the charge −2 lies 0.23 eV higher.", "At a charge of +1, it has 8 O at 2.43 to 2.61 Å, where Ba had 12 O at 2.75 to 3.24 Å (of which 4 O are now 3.54 to 3.85 Å away), and lies 0.4 Å off the site. At a charge of 0, with one unpaired electron and 85% of the atoms' spin on one Y, it has 8 O at 2.52 to 2.78 Å, where Ba had 12 O at 2.75 to 3.24 Å (of which 4 O are now 3.67 Å away), and lies 0.3 Å off the site. At a charge of −1, it has 7 O at 2.05 to 2.86 Å, where Ba had 12 O at 2.75 to 3.24 Å (of which 5 O are now 2.98 to 4.43 Å away), and lies 0.5 Å off the site, and 2 O atoms have moved 1.8 to 1.9 Å off their sites. At a charge of −3, it has 7 O at 2.00 to 2.86 Å, where Ba had 12 O at 2.75 to 3.24 Å (of which 5 O are now 3.52 to 4.19 Å away), and lies 0.5 Å off the site, and 2 O atoms have moved 1.8 to 2.4 Å off their sites.", "At a charge of −3 the defect can capture a hole from the valence-band top, which frees 5.68 eV. The atoms then move, by 11.6 amu^½ Å in mass-weighted distance, and give 2.56 eV to phonons, so the emission peaks at 3.12 eV. Of that relaxation, 0.38 eV is the correction for the cell's size, mostly for the ions' polarisation beyond it. The motion and its forces are only those within the cell. By the forces that set off that motion, the phonons' mean energy is 34 meV. That makes the band 0.70 eV wide at half its height in the cold, and 0.91 eV at 300 K. The classical barrier to capture and the Huang–Rhys factor are too sensitive to the small forces that were left on the initial structure to be given. Any error in HSE06's gap passes into these energies. This capture is at the level (−2/−3), 5.68 eV above the valence-band top and 1.32 eV below the conduction-band bottom. That isn't among the levels above, since the state at a charge of −2 misses being stable by 0.23 eV where it comes nearest. In that state, with one unpaired electron and 58% of the atoms' spin on one Y, it has 6 O at 2.08 to 2.91 Å, where Ba had 12 O at 2.75 to 3.24 Å (of which 6 O are now 3.14 to 4.50 Å away), and lies 0.9 Å off the site, and 2 O atoms have moved 1.7 to 2.1 Å off their sites. Stiff modes rule the phonons' mean energy, so a Huang–Rhys factor made from it would be a lower bound. The hole is taken from its band's edge, though by this method it first traps itself in this crystal, by 0.87 eV, which would lower the zero-phonon line by as much. In our tests in GaN, this method's emission peaks were 0.15 to 0.9 eV too low.", "O₂ is taken as no richer than at 1000 K and 1 bar, and all else is at 0 K. With the Fermi level less than 2.47 eV above the valence-band top its energy is below zero, so it would form until it had pushed the Fermi level back.", "By this method, the last two electrons at a charge of −3 leave the spin as it was, and this Y's bonds about as long. So they may be a pair that the perfect crystal would trap too, which wasn't calculated, and that charge may not be the defect's own. The charge 0 is stable by only 0.02 eV, which is within this method's error, so it may not be stable at all. This Y has its usual valence at a charge of +1, so at −3 the last electrons may be trapped on the host's atoms beside it. Only the nearest neighbours are listed, so longer bonds may be left out. Where Y has a partly filled d shell, its levels are less sure, since r²SCAN misplaces such a shell. HSE06 often makes so wide a gap too narrow, by a few tenths of an eV or, in the widest, by over 2 eV, so levels may lie further from one edge or both than is given, and one just inside the true gap may be missed. The edges' error also passes into the formation energies of charged states, and of those with a shallow or localised carrier."]}, "run_times": {"this_property": ["Our DFT code, r²SCAN single point, 7 runs: from 9 s (13 atoms, 4×4×4 k-mesh) to 58 s (52 atoms, 1 k-point, spin-polarised) on 4 vCPUs, summing to 3.4 min.", "Our DFT code, HSE06 single point with band energies (13 atoms, 36 k-points, bands at 4 k-points): 43 s on 16 vCPUs (AMD EPYC).", "Our DFT code, r²SCAN single point with band energies (13 atoms, 108 k-points, bands at 4 k-points): 7 s on 4 vCPUs (AMD EPYC).", "Our DFT code, r²SCAN DFPT Γ-point phonons, permittivity and Born charges with their ground state (13 atoms, 4×4×4 k-mesh, further k-points of its own for the field's response): 19 s on 16 vCPUs (AMD EPYC).", "pydefect, finite-size charge corrections, 30 runs: 2 to 3 s each on 4 vCPUs (AMD EPYC), summing to 70 s.", "Its runs, timed or not, include those on the perfect crystal, and any on an element, but not those behind its hull of competing phases."]}}